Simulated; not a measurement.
{"formula": "Zn3P2", "space_group": "P4_2/nmc", "property": "sound speeds, the Debye temperature, and rough estimates of the thermal conductivity", "method": {"name": "Christoffel's equation for sound, starting from the crystal as relaxed in AM05", "program": "VASP 6.6.1", "run_in": "AM05", "by_quantity": ["Debye temperature, longitudinal speed of sound, transverse speed of sound: AM05, from the elastic constants"], "in_general": "The elastic constants, from strained cells in the ground state's own method, give the speeds and the Debye temperature. Cahill's model gives the conductivity of a glass, and Slack's formula a rough one for the crystal, with no scattering calculated and the anharmonicity guessed from Poisson's ratio. In our test on 51 measured crystals, with r²SCAN's elastic constants, Slack's was typically off by a factor of 2.6, either way. The ground state's own program gives the stresses. Our own scripts fit the elastic constants to them, and apply the published formulas."}, "values": {"longitudinal_sound_speed_of_a_polycrystal_in_km/s": 5.1, "shear_sound_speed_of_a_polycrystal_in_km/s": 2.74, "Debye_mean_of_the_sound_speeds_in_km/s": 3.04, "highest_sound_speed_in_any_direction_in_km/s": 5.4, "lowest_sound_speed_in_any_direction_in_km/s": 2.46, "acoustic_impedance_of_a_polycrystal_in_MRayl": 24.4, "Debye_temperature_from_the_elastic_constants_in_K": 346, "least_lattice_thermal_conductivity_at_300_K_by_Cahill's_model_in_W/(m_K)": 0.78, "lattice_thermal_conductivity_at_300_K_by_Slack's_formula_in_W/(m_K)": 1.6}, "structure": {"origin_choice": 2, "cell": {"a": 7.988, "c": 11.228}, "sites": [["Zn", "8g", 0.25, 0.0284, 0.1345], ["Zn", "8g", 0.25, 0.5021, 0.3934], ["Zn", "8g", 0.25, 0.5285, 0.861], ["P", "4c", 0.75, 0.25, 0.0007], ["P", "4d", 0.25, 0.25, 0.4956], ["P", "8f", 0.0021, 0.9979, 0.25]], "relaxed_in": "AM05", "starting_structure": "a measured one from the Crystallography Open Database"}, "notes_on_the_results": {"notes": ["Sound, from the elastic constants by VASP's AM05: in a polycrystal 5.10 km/s lengthwise and 2.74 in shear, from a bulk modulus of 76.5 GPa, a shear modulus of 35.8 GPa and a density of 4.79 g/cm³. Its acoustic impedance is 24.4 MRayl.", "The three waves' speeds in km/s are 5.40, 2.76 and 2.46 along a; 4.86, 2.76 and 2.76 along c. Over all directions they range from 2.46 to 5.40.", "Debye temperature: 346 K, from a mean speed of 3.04 km/s, which is over the single crystal's directions and weights the slowest waves most.", "Cahill's model gives 0.78 W/(m K) at 300 K for the conductivity that its lattice would have as a glass, which is roughly the least that it could have.", "Slack's formula gives 1.6 W/(m K) at 300 K, for 40 atoms in the primitive cell and a Grüneisen parameter of 1.76, which is only guessed from Poisson's ratio, 0.30. No scattering of phonons was calculated."]}, "run_times": {"this_calculation": ["The learned potential PET-OMat, finite-difference Hessian to precondition DFT's relaxation, 5 runs (40 atoms): 12 to 17 s each on 4 vCPUs (Intel Xeon), summing to 75 s.", "VASP, AM05 relaxation in a fixed cell for the elastic constants, 5 runs (40 atoms, 320 k-points): from 24 min (2 steps) to 3.3 h (5 steps) on 32 vCPUs, summing to 8.9 h.", "VASP, AM05 single point for the elastic constants (40 atoms, 320 k-points): 17 min on 32 vCPUs (AMD EPYC).", "Together these used 293 vCPU-hours."]}}